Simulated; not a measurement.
{"formula": "GaSe", "space_group": "P6_3mc", "property": "point defect", "of": {"defect": "P on Se's site", "site": ["Se", "2b", "1/3", "2/3", 0.6116]}, "method": {"name": "DD-RSH-CAM supercell at one k-point, with the atoms held where r²SCAN+rVV10 left them after a search in PBEsol, and corrected for its size", "program": "VASP 6.6.1, with our DFT code for the band gap and the permittivities, and pydefect 0.10.1 for the correction", "known_error": "Four deep acceptors' levels were 0.4 to 1.2 eV deeper than measured."}, "notes": ["The exact exchange is cut off at 9.5 Å, the radius of a sphere of the supercell's volume, but the nearest images lie only 11.3 Å apart. A bond's or an ion's electrons spread over an Å or two, so they partly exchange with their own copies, which lowers the valence band, and can put a level in DD-RSH-CAM too high in the gap by perhaps 0.2 eV.", "The remaining notes are on the crystal's structure and ground state.", "The gap in r²SCAN+rVV10 is typically 20 to 30% too narrow, by our tests."], "caution": "Some of these results are doubtful; see the notes after them.", "structure": {"cell": {"a": 3.755, "c": 32.175}, "sites": [["Ga", "2a", 0, 0, 0], ["Ga", "2a", 0, 0, 0.0756], ["Ga", "2b", "1/3", "2/3", 0.2496], ["Ga", "2b", "1/3", "2/3", 0.3252], ["Se", "2a", 0, 0, 0.2137], ["Se", "2a", 0, 0, 0.3612], ["Se", "2b", "1/3", "2/3", 0.464], ["Se", "2b", "1/3", "2/3", 0.6116]], "relaxed_in": "r²SCAN+rVV10", "starting_structure": "a measured one from the Crystallography Open Database"}, "values": {"stable_charges": null, "transition_levels": null}, "ground_state": {"method": "r²SCAN+rVV10", "program": "our DFT code", "energy_above_hull_meV_per_atom": 0, "magnetic_order": "none"}, "notes_on_the_results": {"notes": ["Charges from +1 to −1 were calculated, in a supercell of 144 atoms whose images lie 11.3 Å apart. There, at one mean-value k-point, away from Γ, VASP relaxed ten defect structures with PBEsol, and then, with r²SCAN+rVV10, the best at each charge that the defect held. A relaxation stops, often at its first step in the second functional, once it is predicted to gain under 4 meV more in the first or 8 meV in the second, and that gain is counted. One that runs out of steps may have up to 50 meV left. The size correction (after Kumagai and Oba) uses a static permittivity taken as 6.0 to 10.3 by axis. In our DFT code's perturbation theory with r²SCAN a polar vibration is too near zero in frequency to fix the permittivity, and that vibration is taken as real and very soft. Of three sites it is on the one that is lowest at a charge of −1, by 0.02 and 0.02 eV in PBEsol. Its other charges were started only there, and on another site its levels may differ. Of the four sites that Se has, only three were calculated.", "VASP then ran DD-RSH-CAM on three of the defect's structures and on the perfect cell, with the atoms held. Those are the states that were stable in r²SCAN or might become so, and the hybrid hasn't tested any other charge. The valence-band top is the perfect cell's highest level, moved by r²SCAN's step from its k-point to the true top, and the gap of 2.2 eV is DD-RSH-CAM's by our DFT code. DD-RSH-CAM's share of exact exchange falls from 100% at short range to 15% at long range, which is the inverse of the crystal's electronic permittivity, and is half way between at 0.4 Å.", "Its levels in DD-RSH-CAM aren't settled, since the exact exchange reaches too far for a supercell of this shape.", "Counting from the valence-band top, the study from r²SCAN+rVV10's energies, in HSE06's gap of 1.9 eV, has (0/−1) at 0.09 eV. That puts (0/−1) 1.77 eV below HSE06's conduction-band bottom.", "These further numbers aren't settled. By DD-RSH-CAM's own states, at +1, 0 and −1, (+1/0) lies 0.21 eV above the valence-band top, and (0/−1) lies 0.52 eV above the valence-band top. The energy of so spread a hole depends on the cell. At its one k-point, the perfect crystal's highest filled level lies 0.23 eV below the valence-band top, and the hole gains up to 0.17 eV by exchange with itself."]}, "run_times": {"this_property": ["Our DFT code, r²SCAN DFPT permittivity and Born charges with their ground state (16 atoms, 64 k-points, 288-point k-mesh for the density and further k-points of its own for the field's response): 2.4 min on 16 vCPUs (AMD EPYC).", "Our DFT code, RPA@r²SCAN dielectric matrix at one q-point with its ground state (16 atoms, 4 k-points, 1,639 empty bands, 150 eV screening cutoff): 2.0 min on 16 vCPUs (Intel Xeon).", "Our DFT code, DD-RSH-CAM single point (16 atoms, 49 k-points): 1.8 min on 16 vCPUs (Intel Xeon).", "Our DFT code, DD-RSH-CAM's screened stand-in single point with band energies (16 atoms, 49 k-points, bands at 3 k-points): 2.8 min on 16 vCPUs (Intel Xeon).", "Our DFT code, r²SCAN single point, 2 runs (16 atoms): 11 s (36 k-points) and 18 s (200 k-points) on 4 vCPUs (AMD EPYC).", "Our DFT code, r²SCAN single point with band energies, 2 runs (16 atoms, 36 k-points): 21 s (bands at 42 k-points) and 29 s (bands at 3 k-points) on 4 vCPUs.", "Our DFT code, HSE06 single point with band energies (16 atoms, 49 k-points, bands at 3 k-points): 3.7 min on 16 vCPUs (Intel Xeon).", "Our DFT code, r²SCAN single point with band energies (16 atoms, 64 k-points, bands at 4 k-points): 18 s on 4 vCPUs (Intel Xeon 6975P-C).", "Our DFT code, r²SCAN DFPT Γ-point phonons, permittivity and Born charges with their ground state (16 atoms, 64 k-points, 288-point k-mesh for the density and further k-points of its own for the field's response): 3.0 min on 16 vCPUs (AMD EPYC).", "pydefect, finite-size charge corrections, 12 runs: 2 to 5 s each on 4 vCPUs, summing to 46 s.", "Its runs, timed or not, include those on the perfect crystal, and the semilocal search for the defect's structures."]}}